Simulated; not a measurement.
{"formula": "NiNbO4", "space_group": "I4_1md", "property": "piezoelectric response", "method": {"name": "r²SCAN+U (U = 2.4 eV on Ni), from the Berry phases and stresses of strained cells, the Born charges and the vibrations at Γ, at 0 K, with those charges from Berry phases, and with the electronic permittivity in HSE06, in its magnetic order", "program": "dft", "known_error": "In our tests of r²SCAN on three crystals like wurtzite, d₃₃ was 2 to 20% from the measured one, and a soft crystal's coefficients, or those whose electrons' and atoms' parts largely cancel, can be much further off; none of those tests was on a magnet."}, "notes": ["Perturbation theory here doesn't take r²SCAN with spin, so the electronic permittivity, on which k² and g rest in part, is HSE06's. In our tests HSE06's electronic permittivity was 5% below the measured one in MnO, and 7 to 25% below PBEsol+U's in four oxides.", "The coefficients are the independent ones of one domain, in Voigt's notation, with x along a and y in the plane of a and b. e is for a held strain, and d for a free crystal. Both change sign in the inverted crystal.", "The remaining notes are on the crystal's structure and ground state.", "In our tests on oxides, the gap in r²SCAN with a U missed measured ones by 0.5 eV on average, and was about as often too wide as too narrow.", "r²SCAN+U can choose the wrong magnetic order, or give one to a crystal that really has none."], "caution": "The crystal's structure or ground state is in some doubt; see the notes after the results.", "structure": {"cell": {"a": 6.622, "c": 5.869}, "sites": [["Ni", "4a", 0, 0, 0], ["Nb", "4a", 0, 0, 0.4952], ["O", "8b", 0, 0.1899, 0.2461], ["O", "8b", 0, 0.1967, 0.7572]], "relaxed_in": "r²SCAN+U (U = 2.4 eV on Ni)", "starting_structure": "a calculated one from the Alexandria database"}, "values": {"largest_longitudinal_e_C_per_m2": 1.25, "largest_longitudinal_d_pC_per_N": 3.8, "largest_shear_d_pC_per_N": 7.2, "size_of_hydrostatic_d_pC_per_N": 5.3, "largest_longitudinal_g_mV_m_per_N": 7.8, "largest_thickness_coupling_k2_percent": 1.3, "largest_shear_thickness_coupling_k2_percent": 0.7, "largest_clamped_film_e31f_C_per_m2": 0.49, "largest_harvesting_figure_GPa": 0.86, "e_C_per_m2": {"e15": 0.68, "e31": 0.91, "e33": 1.15}, "d_pC_per_N": {"d15": 7.2, "d31": 1.8, "d33": 1.8}, "elastic_constants_GPa": {"C11": 350, "C12": 25.2, "C13": 137, "C33": 380, "C44": 95.1, "C66": 33.9}}, "ground_state": {"method": "r²SCAN+U", "program": "dft", "energy_above_hull_meV_per_atom": 110, "magnetic_order": "ferromagnetic"}, "notes_on_the_results": {"notes": ["The longitudinal e is largest in size along any direction 35° from c, at +1.25 C/m². Of that, +0.44 comes from the electrons with the atoms held, and +0.81 from the atoms' shifts, to which the vibration at 299 cm⁻¹ (49% Nb, 31% O and 20% Ni, by kinetic energy) gives +0.48.", "A plate's most nearly longitudinal thickness vibration has a coupling k² of up to 1.3%, with the plate's normal along c. Along it, the static permittivity with the cell held is 31.1, and the stiffness against stretching is 380 GPa. A shear thickness vibration's k² is up to 0.7%, with the normal along any direction normal to c. Its motion is along (x, y, z) = (0.00, 0.00, 1.00) if the normal lies along x, with an e of 0.68 C/m² in size and a stiffness at zero field of 95.1 GPa. The static permittivity along that normal is 83.7.", "In a film that its substrate holds in the plane, the transverse coefficient e₃₁,f, which is the charge on its faces for a stretch in the plane, is up to 0.49 C/m² in size, with the film's normal along (x, y, z) = (0.25, 0.00, 0.97). With that normal, e₃₁,f is +0.49 C/m² for a stretch along (x, y, z) = (0.00, 1.00, 0.00), against +0.35 for one across that. Of the +0.49, −0.41 comes from the electrons with the atoms held, and +0.90 from the atoms' shifts, which follow the vibration at 299 cm⁻¹ (49% Nb, 31% O and 20% Ni, by kinetic energy). The harvesting figure e₃₁,f²/ε is up to 0.86 GPa, with the normal along c, where the film's relative permittivity is 31.5.", "In size, the largest longitudinal d is 3.8 pC/N, along any direction 50° from c. The largest voltage coefficient g of a plate with electrodes on its faces, which is d over the free crystal's permittivity, both along its normal, is 7.8 mV m/N, along any direction 34° from c. The largest shear coefficient of any cut is 7.2 pC/N in size, with the field along any direction normal to c, and the shear in a plane that contains the field. The hydrostatic coefficient, which is the polarisation that an equal pressure on all sides gives, is 5.3 pC/N in size. For a field along the polar axis, in whichever sense gives the larger result, the least of the three principal strain coefficients is 1.8 pC/N, so the crystal swells in every direction.", "For comparison, the crystal was relaxed again and calculated wholly in PBEsol, with a U of 6.2 eV on Ni. Its volume there is 0.4% larger. Its gap on the k-mesh is then 0.33 eV. That gives a largest longitudinal e of 1.75 C/m² and d of 5.4 pC/N. That relaxation, and any run in PBEsol with phonons or Berry phases, count in this record's times, but not in its values.", "The remaining notes are on the crystal's structure and ground state.", "Another structure of this formula, one built by analogy with a form of FeNbO₄, in space group C2/m, lies 5 meV per atom below the crystal."]}, "run_times": {"this_property": ["r²SCAN+U finite-difference Γ-point phonons with their ground state (12 atoms, 192 k-points, spin-polarised): 4.2 min on 16 vCPUs (Intel Xeon).", "r²SCAN+U single point with Berry-phase polarisation, 4 runs (12 atoms, spin-polarised): from 33 s (7×7×7 k-mesh) to 53 s (6×6×6 k-mesh) on 4 vCPUs (Intel Xeon), summing to 2.8 min.", "r²SCAN+U single point with Berry-phase polarisation, 16 runs (12 atoms, spin-polarised): from 15 s to 57 s (both of those: 7×7×7 k-mesh) on 16 vCPUs (Intel Xeon), summing to 8.2 min.", "HSE06 single point (12 atoms, 4×4×4 k-mesh, spin-polarised): 86 s on 16 vCPUs (Intel Xeon).", "HSE06 DFPT permittivity and Born charges with their ground state (12 atoms, 4×4×4 k-mesh, further k-points of its own for the field's response, spin-polarised): 3.4 min on 32 vCPUs (Intel Xeon).", "PBEsol+U single point, 6 runs (12 atoms, spin-polarised): from 7 s (45 k-points, light settings) to 27 s (360 k-points) on 4 vCPUs (Intel Xeon), summing to 91 s.", "PBEsol+U search for the lowest filling of the orbitals, 2 runs (12 atoms, 3×3×3 k-mesh, spin-polarised, light settings): 7 to 21 s each on 4 vCPUs (Intel Xeon).", "PBEsol+U relaxation (12 atoms, 144 k-points, spin-polarised, 6 steps): 34 s on 4 vCPUs (Intel Xeon).", "PBEsol+U single point with band energies (12 atoms, 7×7×7 k-mesh, bands at 96 k-points, spin-polarised): 26 s on 16 vCPUs (Intel Xeon).", "PBEsol+U single point with band energies (12 atoms, 7×7×7 k-mesh, bands at 14 k-points, spin-polarised): 24 s on 4 vCPUs (Intel Xeon).", "PBEsol+U DFPT Γ-point phonons, permittivity and Born charges with their ground state (12 atoms, 7×7×7 k-mesh, further k-points of its own for the field's response, spin-polarised): 3.1 min on 16 vCPUs (Intel Xeon).", "PBEsol+U DFPT Γ-point phonons with their ground state (12 atoms, 11×11×11 k-mesh, spin-polarised): 5.3 min on 16 vCPUs (Intel Xeon).", "PBEsol+U single point with Berry-phase polarisation, 3 runs (12 atoms, 8×8×8 k-mesh, spin-polarised): 33 to 50 s each on 4 vCPUs (Intel Xeon), summing to 2.2 min.", "PBEsol+U single point with Berry-phase polarisation, 2 runs (12 atoms, 8×8×8 k-mesh, spin-polarised): 22 to 30 s each on 16 vCPUs (Intel Xeon).", "Together these used 8.6 vCPU-hours."]}}